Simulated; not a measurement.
{"formula": "TiF3", "space_group": "C2/c", "property": "infrared spectrum", "method": {"name": "r²SCAN+U (U = 1.4 eV on Ti), from the harmonic vibrations at Γ and the Born charges, with those charges from Berry phases, and with the electronic permittivity in HSE06", "program": "dft", "known_error": "In our tests of r²SCAN on 200 measured infrared and Raman lines of 41 crystals, half of the frequencies were within 1.6% and nine in ten within 7%, soft ones worst, but no intensity was compared with a measurement; none of those tests was on a magnet."}, "notes": ["In our tests HSE06's electronic permittivity was 5% below the measured one in MnO, and 7 to 25% below PBEsol+U's in four oxides.", "By symmetry, the optical modes are 4Ag + 5Bg, seen in Raman spectra alone; and 6Au + 6Bu, seen in infrared spectra alone.", "The magnetic order has less symmetry than the atoms, and the modes are averaged over its domains, so any splitting that it causes is left out.", "The lines are at their harmonic, transverse frequencies. Stability away from Γ wasn't calculated. Intensities are areas, averaged over directions and for a mole of the formula as it's written. A relative one has the largest as 100, and is null where symmetry forbids the line. Brackets give the direction of the field that is absorbed. Only the main shares of the kinetic energy are given. A line with no motion named may still stretch bonds.", "The remaining notes are on the crystal's structure and ground state.", "In our tests on five chlorides and bromides, the gap in r²SCAN with a U was up to 1.5 eV too narrow. We have tested no fluoride, whose gap may be several eV too narrow.", "r²SCAN+U can choose the wrong magnetic order, or give one to a crystal that really has none.", "A U can give moments to a compound with one d electron that really has none, as it does the metal SrVO₃, and VO₂, whose ions really pair.", "With a U, an order of the d orbitals can distort a crystal far more than it really does."], "caution": "Some of these results are doubtful; see the notes after them.", "values": {"infrared_active_lines": 12, "strongest_line_cm-1": 500, "its_intensity_km_per_mol": 556, "total_intensity_km_per_mol": 1950, "highest_polar_longitudinal_frequency_cm-1": 703, "lines": [{"frequency_cm-1": 75, "symmetry": "Bg", "relative_intensity": null, "raman_active": true, "kinetic_energy": "F 100%"}, {"frequency_cm-1": 92, "symmetry": "Ag", "relative_intensity": null, "raman_active": true, "kinetic_energy": "F 100%"}, {"frequency_cm-1": 158, "symmetry": "Bu (⊥ b)", "relative_intensity": 2, "raman_active": false, "kinetic_energy": "F 96%"}, {"frequency_cm-1": 162, "symmetry": "Au (∥ b)", "relative_intensity": 5, "raman_active": false, "kinetic_energy": "F 94%"}, {"frequency_cm-1": 173, "symmetry": "Bg", "relative_intensity": null, "raman_active": true, "kinetic_energy": "F 100%"}, {"frequency_cm-1": 179, "symmetry": "Ag", "relative_intensity": null, "raman_active": true, "kinetic_energy": "F 100%"}, {"frequency_cm-1": 197, "symmetry": "Au (∥ b)", "relative_intensity": 0, "raman_active": false, "kinetic_energy": "F 91%"}, {"frequency_cm-1": 220, "symmetry": "Bu (⊥ b)", "relative_intensity": 24, "raman_active": false, "kinetic_energy": "F 62%, Ti 38%"}, {"frequency_cm-1": 232, "symmetry": "Au (∥ b)", "relative_intensity": 12, "raman_active": false, "kinetic_energy": "F 58%, Ti 42%"}, {"frequency_cm-1": 247, "symmetry": "Bu (⊥ b)", "relative_intensity": 16, "raman_active": false, "kinetic_energy": "F 64%, Ti 36%"}, {"frequency_cm-1": 249, "symmetry": "Bg", "relative_intensity": null, "raman_active": true, "kinetic_energy": "F 100%"}, {"frequency_cm-1": 263, "symmetry": "Ag", "relative_intensity": null, "raman_active": true, "kinetic_energy": "F 100%"}, {"frequency_cm-1": 314, "symmetry": "Bg", "relative_intensity": null, "raman_active": true, "kinetic_energy": "F 100%", "motion": "stretches Ti–F"}, {"frequency_cm-1": 396, "symmetry": "Au (∥ b)", "relative_intensity": 16, "raman_active": false, "kinetic_energy": "Ti 84%, F 16%", "motion": "stretches Ti–F"}, {"frequency_cm-1": 398, "symmetry": "Bu (⊥ b)", "relative_intensity": 6, "raman_active": false, "kinetic_energy": "Ti 83%, F 17%", "motion": "stretches Ti–F"}, {"frequency_cm-1": 408, "symmetry": "Ag", "relative_intensity": null, "raman_active": true, "kinetic_energy": "F 100%", "motion": "stretches Ti–F"}, {"frequency_cm-1": 414, "symmetry": "Au (∥ b)", "relative_intensity": 0, "raman_active": false, "kinetic_energy": "Ti 84%, F 16%", "motion": "stretches Ti–F"}, {"frequency_cm-1": 479, "symmetry": "Bu (⊥ b)", "relative_intensity": 91, "raman_active": false, "kinetic_energy": "F 79%, Ti 21%", "motion": "stretches Ti–F"}, {"frequency_cm-1": 498, "symmetry": "Au (∥ b)", "relative_intensity": 77, "raman_active": false, "kinetic_energy": "F 72%, Ti 28%", "motion": "stretches Ti–F"}, {"frequency_cm-1": 500, "symmetry": "Bu (⊥ b)", "relative_intensity": 100, "raman_active": false, "kinetic_energy": "F 73%, Ti 27%", "motion": "stretches Ti–F"}, {"frequency_cm-1": 615, "symmetry": "Bg", "relative_intensity": null, "raman_active": true, "kinetic_energy": "F 100%", "motion": "stretches Ti–F"}]}, "structure": {"cell": {"a": 8.957, "b": 5.312, "c": 5.487, "beta": 122.1}, "sites": [["Ti", "4c", 0.25, 0.25, 0], ["F", "4e", 0, 0.6457, 0.25], ["F", "8f", 0.2007, 0.051, 0.2444]], "relaxed_in": "r²SCAN+U (U = 1.4 eV on Ti)", "starting_structure": "a measured one from the Crystallography Open Database"}, "ground_state": {"method": "r²SCAN+U", "program": "dft", "energy_above_hull_meV_per_atom": 0, "magnetic_order": "ferromagnetic"}, "notes_on_the_results": {"notes": ["The second strongest line, at 479 cm⁻¹, is 91% as strong as the strongest, so a small error could make them change places.", "The Born charges, as means over directions and each element's atoms, are 3.76 for Ti and −1.25 for F.", "The remaining notes are on the crystal's structure and ground state.", "The crystal's relaxation began in space group R-3c with 8 atoms in the primitive cell, and didn't keep that symmetry."]}, "run_times": {"this_property": ["r²SCAN+U finite-difference Γ-point phonons with their ground state (8 atoms, 6×6×6 k-mesh, spin-polarised): 11 min on 16 vCPUs (AMD EPYC).", "r²SCAN+U single point with Berry-phase polarisation, 25 runs (8 atoms, 7×7×7 k-mesh, spin-polarised): 34 to 69 s each on 16 vCPUs (AMD EPYC), summing to 21 min.", "HSE06 single point (8 atoms, 80 k-points, spin-polarised): 12 min on 16 vCPUs (AMD EPYC).", "HSE06 DFPT permittivity and Born charges with their ground state (8 atoms, 80 k-points, spin-polarised): 27 min on 16 vCPUs (AMD EPYC).", "Together these used 19 vCPU-hours."]}}